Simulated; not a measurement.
{"formula": "TmVO3", "space_group": "Pnma", "property": "Bader charges", "method": {"name": "r²SCAN+U (U = 1 eV on V), with Bader's analysis of the density", "program": "our DFT code", "known_error": "In our tests on ten compounds of lanthanides with 4f in the core, our DFT code's charge on the lanthanide was 0.03 to 0.08 e higher than VASP's, and no other element's differed by more."}, "notes": ["A Bader charge is not an oxidation state: in a salt it's usually smaller, and in an alloy it also counts how the atoms share the space.", "Our own script averages the atoms' charges, and gives any maximum of the density on a bond between two like atoms of a non-metal or metalloid to those atoms.", "The remaining notes are on the crystal's structure and ground state.", "Tm is calculated as trivalent, with its 4f electrons held in the core, so their moment and levels are left out. Its PAW file is pslibrary's, regenerated with an added f projector that was set by agreement with VASP.", "Tm's empty 4f level may really lie below the conduction band, and narrow the gap.", "In our tests on oxides, the gap in r²SCAN with a U missed measured ones by 0.5 eV on average, and was about as often too wide as too narrow.", "r²SCAN+U can choose the wrong magnetic order, or give one to a crystal that really has none."], "structure": {"cell": {"a": 5.566, "b": 7.488, "c": 5.223}, "sites": [["Tm", "4c", 0.0742, 0.25, 0.4745], ["V", "4a", 0, 0, 0], ["O", "4c", 0.4556, 0.25, 0.6237], ["O", "8d", 0.1991, 0.5622, 0.6826]], "relaxed_in": "r²SCAN+U (U = 1 eV on V)", "starting_structure": "a calculated one from the Materials Project"}, "values": {"mean_charges_e": {"Tm": 2.2, "V": 1.93, "O": -1.37}, "mean_basin_volumes_Å3": {"Tm": 11.8, "V": 7.6, "O": 11.7}}, "ground_state": {"method": "r²SCAN+U", "program": "our DFT code", "energy_above_hull_meV_per_atom": 0, "magnetic_order_without_4f_moments": "antiferromagnetic"}, "run_times": {"this_property": ["Our DFT code, r²SCAN+U single point with Bader charges (20 atoms, 200 k-points, spin-polarised): 35 s on 16 vCPUs (AMD EPYC)."]}}